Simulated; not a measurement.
{"formula": "MgPdPt", "space_group": "P6_3/mmc", "property": "electric field gradients and quadrupole couplings", "method": {"name": "r²SCAN", "program": "our DFT code", "known_error": "These runs use's own PAW data, which differ from the ground state's."}, "notes": ["The gradients are for atoms at rest. Vzz is the tensor's principal value of largest size. A coupling is the size of eQVzz/h, for the isotope's tabulated quadrupole moment Q (Stone, IAEA, INDC(NDS)-0833, 2021).", "Spin–orbit coupling is left out, which can move the gradients at and beside Pt. In our tests it moved some heavy elements' by next to nothing, and Bi's in Bi₂Se₃ by over half.", "We haven't compared a gradient at Pt with measurement, so the known error doesn't cover it."], "caution": "Some of these results are doubtful; see the notes after them.", "values": {"sites": {"Mg": {"Vzz_1e21_V_per_m2": 0.59, "asymmetry": 0.0, "isotope": "25Mg", "quadrupole_coupling_size_MHz": 2.86, "highest_NQR_line_MHz": 0.858}, "Pd": {"Vzz_1e21_V_per_m2": 5.1, "asymmetry": 0.0, "isotope": "105Pd", "quadrupole_coupling_size_MHz": 81.3, "highest_NQR_line_MHz": 24.4}, "Pt": {"Vzz_1e21_V_per_m2": -6.79, "asymmetry": 0.0, "Vzz_axis": "along c (towards a neighbouring Pt)"}}}, "structure": {"cell": {"a": 4.436, "c": 5.405}, "sites": [["Mg", "2c", "1/3", "2/3", 0.25], ["Pd", "2d", "1/3", "2/3", 0.75], ["Pt", "2a", 0, 0, 0]], "relaxed_in": "r²SCAN", "starting_structure": "a calculated one from the Alexandria database"}, "ground_state": {"method": "r²SCAN", "program": "our DFT code", "energy_above_hull_meV_per_atom": 57, "magnetic_order": "none"}, "notes_on_the_results": {"notes": ["At Pt, a coarser mesh of k-points changes the gradient by 5%.", "By Löwdin's projections in our DFT code, Pt's d orbitals hold 9.29 electrons, and dxy + dx²−y² − (dxz + dyz)/2 − dz² is +0.15, with z along the axis of Vzz. These counts move charge from anions to cations, so they compare only between sites with like neighbours, and to about 0.03 electron. A positive imbalance makes Vzz more positive, but uneven p orbitals, which aren't counted, often outweigh it.", "The gradient at Pd and Pt is what is left of large parts that cancel. In our repeats of gradients over 0.3 × 10²¹ V/m² that passed our other checks, our DFT code's and VASP's sizes differed by over a quarter at 3 of 36 sites of Pd.", "At Mg and Pd, a coarser mesh of k-points may change the gradient by up to a quarter, or by 0.04 × 10²¹ V/m² where it is small."]}, "run_times": {"this_property": ["Our DFT code, r²SCAN single point with electric field gradients (6 atoms, 5,415 k-points): 73 s on 4 vCPUs (Intel Xeon).", "Our DFT code, r²SCAN single point with electric field gradients on a coarser k-mesh as a check (6 atoms, 2,352 k-points): 38 s on 4 vCPUs (Intel Xeon).", "Our DFT code, r²SCAN single point (6 atoms, 1,089 k-points): 18 s on 4 vCPUs (Intel Xeon).", "Together these used 8.6 vCPU-minutes."]}}